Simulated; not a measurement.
{"property": "capture of carriers at a defect's level", "host": "hexagonal La₂O₃", "formula": "La2O3", "space_group": "P-3m1", "defect": "Cu on a site of La", "symbol": "Cu_La", "level": "(0/-1)", "series": ["Capture at the levels of Cu_La in hexagonal La₂O₃", "Capture at the (0/-1) level of Cu_La in hexagonal La₂O₃, alone and with a neighbouring defect", "Capture at the (0/-1) level of defects on a site of La in hexagonal La₂O₃", "Capture at the (0/-1) level of Cu on a cation's site, in several hosts"], "method": "Every value is calculated by DFT, and not measured, in our plane-wave PAW DFT code. Each is under its method's name: the screened hybrid HSE06; DD-r²SCAN, which is r²SCAN with a share of 1/ε∞ = 0.225 of unscreened exact exchange; the middle-range hybrid HISS; or plain r²SCAN, whose gap is too narrow. The cell has 120 sites, on r²SCAN's lattice, with one mean-value k-point and smooth cutoffs centred on 510 eV (HSE06 and HISS) and 540 eV (DD-r²SCAN and r²SCAN). Each charge's start came from a search of many sites, shapes and spins in r²SCAN and HSE06. HSE06 relaxed those starts. To find two states that a downhill path joins, one charge's structure is then given the other charge and relaxed. Each method relaxed both states at those spins, and followed each along the line through the minima, with closed shells kept unpolarised. Lower electronic states were searched for at both minima's structures, and not at the other points. The points take a looser SCF tolerance than the default, which moved a test's energy by under 0.2 meV. Where the carrier leaves its orbital on the defect, the difference of the two curves is extended as a straight line. Levels have Kumagai and Oba's correction (Phys. Rev. B 89, 195205), and count from that method's own band edges. The ions beyond the cell are added, as a second vibration that a point charge displaces, to the relaxation energies, Huang–Rhys factors, light, barriers and cross-sections. Cross-sections follow Alkauskas, Yan and Van de Walle (Phys. Rev. B 90, 075202), on each method's anharmonic curves. All take HSE06's electron–phonon coupling with the bands within 26 meV of the edge, uncorrected for the cell's charge, and a point charge's Sommerfeld factor at HSE06's harmonic mean mass. That analysis is by our own code. There is no spin–orbit coupling, dispersion term, vibrational entropy or narrowing of the gap by vibrations.", "lab_check": {"result": "This kind missed most of the marks that were set before it was compared with measurements. Only its levels passed. The figures are HSE06's, mostly for Si, Ge and GaN, and no gate oxide or silicon nitride was checked.", "levels": "Passed in HSE06 and DD-r²SCAN, and missed in the other two. 55 of 57 were found, and missed by 0.13 eV on average (10% of the gap), and by up to 0.67. DD-r²SCAN's missed by 0.13, HISS's by 0.18 and r²SCAN's by 0.28. Differences within a host missed by 0.14 eV, which is 90% of their mean size, though those over 0.2 eV had the right sign in 93% of pairs. The only three in oxides (Ga₂O₃ and ZnO) were all about 0.4 eV too shallow (34 to 71% of their depth). HSE06's gaps of GaN and AlN are 8% too narrow, and the other hybrids' 5 to 16% too wide. Oxides' gaps may be further off.", "relaxation_energies": "Missed. 20 were too large by 0.17 eV on average (53% of the measured mean), as an offset and not a factor, and the other hybrids' were larger still. In GaN about 0.07 eV of that comes from how the measured ones are defined. Changes within a host were good to 28%, and those over 0.1 eV had the right sign in 96% of pairs. Ten phonon energies were 37% too low, largely as they leave out the ions beyond the cell.", "light": "Missed. All 16 energies were too low, by 0.45 eV on average (17%; DD-r²SCAN's missed by 12% and HISS's by 11%) and by up to 1.3 in ZnO, though changes over 0.2 eV within a host all had the right sign. Ten widths in GaN were within 11% on average, but their order was unreliable.", "cross_sections": "Missed badly. 30 of 44 got a value. The 16 that release under three times their relaxation energy were off by a median factor of 10, and by up to 10⁵. The other 14 were off by a median factor of about 6,000, and by up to 10¹⁰ or more, nearly all too low, as were all 7 at attractive centres.", "barriers": "Missed. The cross-sections' own had a value for only 11, which missed by 0.02 eV on average, or as much as their size. Of the 16 classical barriers on the curves, 8 were under 0.1 eV, and the rest were 0.12 to 2.3 eV. So a high barrier or a small cross-section here doesn't show that the real capture is slow."}, "known_error": "A random sample, of 69 levels of 25 defects, was repeated in HSE06 in a cell about twice as large, at one k-point. In gaps over 2 eV the levels moved by 0.3% of the gap on average, the relaxation energies by 1.5% of their mean and the barriers by 5% of theirs. In narrower gaps those were 1.3%, 7% and 27%, the last mostly in a few cases. Cross-sections typically moved under twofold, but at worst by over 10⁵ (in Ge). By the later, fuller set of those repeats, about one in nine distances between the minima, and one in seven Huang–Rhys factors, moved by 10% or more. Searching 26 crossings in all coordinates changed their barriers by about 20% of their mean, and lowered 5 by over 0.1 eV. In a small cell, VASP's HSE06 repeated 172 sums of the two relaxation energies to 0.3% of their mean in the wider gaps, and to 0.5% in the narrower. In one more it ended in another electronic state, and was 55% higher. A barrier that rests on an extended curve is rough. Searching 47 defects again, with three times the random moves, found a state that was over 0.1 eV lower at 5 of their 154 stable charges (3%), all in oxides.", "definitions": "Q is the mass-weighted distance along the straight line from the higher charge's minimum (x = 0) to the lower's (x = 1). A charge's relaxation energy is its energy at the other's structure above its own minimum. Its phonon energy is from the cell's curvature along Q about that minimum, and its Huang–Rhys factor counts the phonons in its relaxation. A barrier on the curves is the least classical energy at which the two states meet, with the carrier at its band's edge. Tunnelling or a crossing off the line can make a real activation energy far lower, and a repulsive centre's field adds to it. Marcus's is (released − λ)²/4λ, for the mean relaxation energy λ, where the two are within twofold. A capture is inverted if it releases more than the final charge's relaxation energy. Light's energies are vertical ones, between the level and that band's edge. They're given where they lie in the gap and both charges keep the carrier on the defect, and don't show that it glows. A width is at half height, for a Gaussian. It takes one vibration along the line for all those in the cell, and so is narrower than they would give wherever soft and stiff ones both take part. A cross-section is for direct capture by many phonons alone, into one final structure, and is the coefficient over √(3kT/m), with the density-of-states mass. It leaves out capture through excited or hydrogen-like states, other vibrations, Auger capture and light, so a real one can be far larger. The carrier is taken to be in its band, though many oxides trap holes by themselves. A host's atom between the sites, with an empty site beside it, has sometimes just swung aside by about 1 Å, with its bonds whole. A small v is a vacancy.", "notes_with_values_in_HSE06_unless_they_name_another_method": ["In this host HSE06 traps a hole with no defect, about 0.29 eV from its band's edge. So a defect binds one only by as much as its level is deeper than that.", "Some of these results are doubtful; see the notes after them."], "band_gap_eV": {"HSE06": 5.24, "DD-r²SCAN": 6.03, "HISS": 5.89, "r²SCAN": 4.23}, "level_above_valence_band_eV": {"HSE06": 1.51, "DD-r²SCAN": 1.84, "HISS": 1.8, "r²SCAN": 1.26}, "distance_between_the_minima_u½Å": {"HSE06": 2.54, "DD-r²SCAN": 2.45, "HISS": 2.56, "r²SCAN": 2.36}, "longest_move_of_an_atom_Å": {"HSE06": 0.28, "DD-r²SCAN": 0.27, "HISS": 0.29, "r²SCAN": 0.28}, "part_of_each_relaxation_energy_from_ions_beyond_the_cell_eV": 0.31, "states": [{"charge": 0, "net_spin_μB": 0, "structure_in_HSE06": "One Cu lies between the sites, with 4 O at 1.83 to 1.88 Å and 2 La at 3.21 Å. A 7-fold site of La is empty, 1.10 Å from the Cu.", "relaxation_energy_eV": {"HSE06": 1.22, "DD-r²SCAN": 1.27, "HISS": 1.36, "r²SCAN": 1.03}, "phonon_energy_meV": {"HSE06": 39, "DD-r²SCAN": 41, "HISS": 42, "r²SCAN": 38}, "Huang_Rhys_factor": {"HSE06": 28.0, "DD-r²SCAN": 28.0, "HISS": 30.0, "r²SCAN": 24.0}}, {"charge": -1, "net_spin_μB": 1, "structure_in_HSE06": "One Cu lies between the sites, with 4 O at 1.92 to 2.12 Å and 2 La at 3.20 Å. A 7-fold site of La is empty, 1.05 Å from the Cu.", "relaxation_energy_eV": {"HSE06": 1.28, "DD-r²SCAN": 1.32, "HISS": 1.41, "r²SCAN": 1.11}, "phonon_energy_meV": {"HSE06": 33, "DD-r²SCAN": 35, "HISS": 35, "r²SCAN": 32}, "Huang_Rhys_factor": {"HSE06": 34.0, "DD-r²SCAN": 34.0, "HISS": 37.0, "r²SCAN": 30.0}}], "electron_capture": {"reaction": "Cu_La(0) + e⁻ → Cu_La(-1)", "centre": "neutral", "energy_released_eV": {"HSE06": 3.72, "DD-r²SCAN": 4.19, "HISS": 4.09, "r²SCAN": 2.97}, "Marcus's_barrier_eV": {"HSE06": 1.23, "DD-r²SCAN": 1.62, "HISS": 1.32, "r²SCAN": 0.84}, "emitted_light_eV": {"HSE06": 2.45, "DD-r²SCAN": 2.87, "HISS": 2.68, "r²SCAN": 1.86}, "its_width_at_0_K_eV": {"HSE06": 0.56, "DD-r²SCAN": 0.58, "HISS": 0.6, "r²SCAN": 0.52}, "absorbed_light_that_frees_the_carrier_eV": {"HSE06": 4.94, "DD-r²SCAN": 5.46, "HISS": 5.46, "r²SCAN": 4.0}, "direct_multiphonon_cross_section_at_300_K_cm²": {"HSE06": "under 1e-24", "DD-r²SCAN": "under 1e-24", "HISS": "under 1e-24", "r²SCAN": 1.8e-24}, "in_HSE06": {"coupling_eV_per_u½Å": 0.0037, "coupling_taken_at": "Cu_La(-1)", "Sommerfeld_factor_at_300_K": 1.0}}, "hole_capture": {"reaction": "Cu_La(-1) + h⁺ → Cu_La(0)", "centre": "attractive", "energy_released_eV": {"HSE06": 1.51, "DD-r²SCAN": 1.84, "HISS": 1.8, "r²SCAN": 1.26}, "barrier_on_the_curves_eV": {"HSE06": 0.02, "DD-r²SCAN": 0.07, "HISS": 0.04, "r²SCAN": 0.02}, "Marcus's_barrier_eV": {"HSE06": 0.01, "DD-r²SCAN": 0.06, "HISS": 0.03, "r²SCAN": 0.01}, "emitted_light_eV": {"HSE06": 0.3, "DD-r²SCAN": 0.57, "HISS": 0.43, "r²SCAN": 0.22}, "absorbed_light_that_frees_the_carrier_eV": {"HSE06": 2.79, "DD-r²SCAN": 3.16, "HISS": 3.21, "r²SCAN": 2.37}, "doubts_on_the_cross_section": "An attractive centre often captures much faster through its hydrogen-like states.", "direct_multiphonon_cross_section_at_300_K_cm²": {"HSE06": 4.8e-15, "DD-r²SCAN": 1.1e-15, "HISS": 2.8e-15, "r²SCAN": 5.4e-15}, "its_range_among_the_hybrids_in_decades": 0.6, "in_HSE06": {"coupling_eV_per_u½Å": 0.006, "coupling_taken_at": "Cu_La(0)", "Sommerfeld_factor_at_300_K": 8.5, "coefficient_at_300_K_cm³_per_s": 3.7e-08, "cross_section_cm²": {"150 K": 8.4e-15, "450 K": 3.4e-15}, "its_activation_energy_near_300_K_eV": -0.02}}, "agreement_between_methods": {"the_level_lies": {"in the gap's lower half": "HSE06, DD-r²SCAN, HISS and r²SCAN"}, "the_lower_barrier_on_the_curves_is": {"the hole's": "HSE06, DD-r²SCAN, HISS and r²SCAN"}, "the_electron's_capture_is": {"inverted": "HSE06, DD-r²SCAN, HISS and r²SCAN"}, "the_hole's_capture_is": {"inverted": "HSE06, DD-r²SCAN, HISS and r²SCAN"}, "range_of_λ_among_the_hybrids_as_percent_of_its_mean": 11}, "atoms_in_HSE06": {"orbital_that_takes_the_carrier": "By Löwdin's projections at x = 0.5 and one k-point, which can make like atoms differ, it has 38% on Cu1 (mostly d), 15% on O4 (mostly p), 13% on O3 (mostly p), 12% on O1 (mostly p) and 12% on O2 (mostly p), and 1% on the half of the atoms that is furthest from the defect.", "bonds_and_near_distances_that_change_most_Å_from_0_to_-1": ["O4–La6 3.286 → 2.944", "O4–Cu1 1.877 → 2.122", "O3–Cu1 1.862 → 2.048", "La7–O8 2.954 → 2.847", "O4–La5 2.945 → 2.855", "O1–Cu1 1.834 → 1.924"], "columns": "atom | place at x = 0, in Å from the defect's middle | move to x = 1, in Å | moments at x = 0 and 1, in μB | Bader charges likewise", "nearest_atoms": ["Cu1 | -0.42 -0.24 -0.25 | 0.03 0.01 0.05 | 0.00 0.68 | 1.27 1.14", "O1 | -1.45 1.28 -0.35 | -0.07 0.05 -0.01 | 0.00 0.06 | -1.24 -1.34", "O2 | 0.38 -1.88 -0.37 | 0.01 -0.09 0.00 | 0.00 0.06 | -1.24 -1.34", "O3 | 0.27 0.17 -1.93 | 0.05 0.02 -0.14 | 0.00 0.08 | -1.24 -1.35", "O4 | -1.32 -0.76 1.31 | -0.17 -0.10 0.20 | 0.00 0.10 | -1.25 -1.40", "O5 | 2.55 1.45 -0.40 | 0.00 0.00 0.00 | 0.00 0.00 | -1.36 -1.37", "O6 | 0.40 2.83 1.90 | 0.02 -0.01 0.00 | 0.00 0.00 | -1.44 -1.45", "O7 | 2.66 -1.14 1.89 | -0.01 0.03 0.00 | 0.00 0.00 | -1.44 -1.45", "La1 | -1.57 -3.19 0.24 | 0.01 0.02 0.00 | 0.00 0.00 | 2.13 2.12", "La2 | -3.56 0.24 0.25 | 0.02 -0.01 -0.01 | 0.00 0.00 | 2.13 2.12", "La3 | 0.41 -2.03 -2.89 | 0.00 0.01 0.03 | 0.00 0.00 | 2.14 2.13", "La4 | -1.57 1.40 -2.89 | 0.02 -0.01 0.04 | 0.00 0.00 | 2.14 2.13", "La5 | 0.56 -2.02 3.19 | -0.04 0.01 -0.01 | 0.00 0.00 | 2.16 2.15", "O8 | 2.21 -0.85 -4.24 | 0.08 -0.04 -0.06 | 0.00 0.00 | -1.47 -1.47", "La6 | -3.60 -2.08 3.28 | 0.07 0.03 -0.02 | 0.00 0.01 | 2.12 2.12", "La7 | 4.41 0.28 -5.86 | -0.02 -0.02 0.00 | 0.00 0.00 | 2.13 2.13"]}, "curves_in_HSE06": {"columns": "x | Q in u½Å | the cell's energy in eV above its own minimum, of Cu_La(0) | of Cu_La(-1). Brackets mark a point that the curve leaves out, as one charge's electrons are changing their state there or before it, and a dash one that wasn't obtained.", "points": ["-1.26 | -3.21 | 2.642 | (6.369)", "-0.97 | -2.47 | 1.435 | 4.561", "-0.67 | -1.72 | 0.632 | 3.086", "-0.36 | -0.92 | 0.169 | 1.923", "0.00 | 0.00 | 0.000 | 0.969", "0.25 | 0.64 | 0.067 | 0.523", "0.50 | 1.27 | 0.254 | 0.224", "0.75 | 1.91 | 0.541 | 0.054", "1.00 | 2.54 | 0.910 | 0.000", "1.40 | 3.56 | 1.621 | 0.127", "1.87 | 4.76 | 2.543 | 0.585", "2.37 | 6.03 | (3.484) | 1.394", "2.89 | 7.34 | – | 2.606"]}, "host_crystal": {"primitive_cell_Å": ["3.9352 0.0000 0.0000", "-1.9676 3.4080 0.0000", "0.0000 0.0000 6.1270"], "supercell_matrix": [[2, 4, 0], [2, -2, 0], [-1, -2, -2]], "nearest_image_Å": 13.6, "means_over_directions_in_r²SCAN": {"optical_permittivity": 4.45, "static_permittivity": 26.2, "mean_longitudinal_optical_phonon_meV": 64}, "masses_of_one_band_and_valley_in_HSE06": {"electron": {"density_of_states": 1.0, "harmonic_mean": 1.0}, "hole": {"density_of_states": 2.3, "harmonic_mean": 1.9}}}, "notes_on_the_results": {"notes_with_values_in_HSE06_unless_they_name_another_method": ["In Cu_La(0), Cu has left its site.", "In Cu_La(-1), Cu has left its site."]}, "run_times": ["HSE06 relaxation and search for lower electronic states in our DFT code, 3 runs (120 atoms): 26 to 37 s each on one H100.", "HSE06 in our DFT code: both charges' relaxations, the points of both curves, and the searches for lower electronic states (120 atoms): 192 s on one H100.", "HSE06 relaxation of the perfect supercell, and band edges in the primitive cell, in our DFT code (120 atoms): 19 s on one H200.", "HSE06 electron–phonon couplings with the band edges in our DFT code (120 atoms): 216 s on one H100.", "DD-r²SCAN in our DFT code: both charges' relaxations, the points of both curves, and the searches for lower electronic states (120 atoms): 244 s on one H100.", "DD-r²SCAN relaxation of the perfect supercell, and band edges in the primitive cell, in our DFT code (120 atoms): 19 s on one H200.", "HISS in our DFT code: both charges' relaxations, the points of both curves, and the searches for lower electronic states (120 atoms): 241 s on one H100.", "HISS relaxation of the perfect supercell, and band edges in the primitive cell, in our DFT code (120 atoms): 31 s on one H200.", "r²SCAN in our DFT code: both charges' relaxations, the points of both curves, and the searches for lower electronic states (120 atoms): 1,065 s on 32 vCPUs (AMD EPYC 9755).", "r²SCAN relaxation of the perfect supercell, and band edges in the primitive cell, in our DFT code (120 atoms): 18 s on 32 vCPUs (AMD EPYC)."]}